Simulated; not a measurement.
{"formula": "SrCaSn6", "space_group": "P4/mmm", "property": "electric field gradients and quadrupole couplings", "method": {"name": "r²SCAN", "program": "dft", "known_error": "In our tests on 74 crystals, 83 quadrupole couplings of various elements lay typically 10% from the measured ones, and within 25% four times in five, though small ones can be far off."}, "notes": ["The gradients are for atoms at rest. Vzz is the tensor's principal value of largest size. A coupling is the size of eQVzz/h, for the isotope's tabulated quadrupole moment Q (Stone, IAEA, INDC(NDS)-0833, 2021). A site's number counts its element's sites in the structure's order.", "Spin–orbit coupling is left out, which can move the gradients at and beside Sn. In our tests it moved some heavy elements' by next to nothing, and Bi's in Bi₂Se₃ by over half.", "The remaining notes are on the crystal's structure and ground state.", "r²SCAN puts grey tin, the reference for Sn, about 0.1 eV per atom too far below white tin, the metal (against the real difference in Mehl et al., arXiv:2010.07168). So a metal's formation energy can be about 0.1 eV too high for each Sn atom, as our fit to measured intermetallics also finds, with a wide scatter. That changes its energy above the hull only where elemental Sn is a competing phase."], "caution": "Some of these results are doubtful; see the notes after them.", "structure": {"cell": {"a": 4.802, "c": 9.557}, "sites": [["Sr", "1a", 0, 0, 0], ["Ca", "1b", 0, 0, 0.5], ["Sn", "1c", 0.5, 0.5, 0], ["Sn", "1d", 0.5, 0.5, 0.5], ["Sn", "4i", 0, 0.5, 0.2561]], "relaxed_in": "r²SCAN", "starting_structure": "a calculated one from the Alexandria database"}, "values": {"sites": {"Sr": {"Vzz_1e21_V_per_m2": 0.61, "asymmetry": 0.0, "isotope": "87Sr", "quadrupole_coupling_size_MHz": 4.49, "highest_NQR_line_MHz": 0.749}, "Ca": {"Vzz_1e21_V_per_m2": -0.29, "asymmetry": 0.0, "Vzz_axis": "along c", "isotope": "43Ca", "quadrupole_coupling_size_MHz": 0.286, "highest_NQR_line_MHz": 0.061}, "Sn1": {"Vzz_1e21_V_per_m2": 15.3, "asymmetry": 0.0}, "Sn2": {"Vzz_1e21_V_per_m2": 10.4, "asymmetry": 0.0}, "Sn3": {"Vzz_1e21_V_per_m2": 13.4, "asymmetry": 0.02}}}, "ground_state": {"method": "r²SCAN", "program": "dft", "energy_above_hull_meV_per_atom": 69, "magnetic_order": "none"}, "notes_on_the_results": {"notes": ["At Ca, a coarser mesh of k-points changes the gradient by 7%.", "At Sr, Sn1, Sn2 and Sn3, a coarser mesh of k-points may change the gradient by up to a quarter, or by 0.04 × 10²¹ V/m² where it is small."]}, "run_times": {"this_property": ["r²SCAN single point with electric field gradients (8 atoms, 1,728 k-points): 12 s on 16 vCPUs (AMD EPYC).", "r²SCAN single point with electric field gradients (8 atoms, 968 k-points): 25 s on 4 vCPUs (AMD EPYC).", "Together these used 4.9 vCPU-minutes."]}}